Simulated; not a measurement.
{"formula": "HfPtAu", "space_group": "I4mm", "property": "relaxed structure and formation energy", "method": {"name": "r²SCAN", "program": "dft", "known_error": "On alloys and other crystals with few anions or none in our tests, it missed measured formation enthalpies by 0.05 eV per atom and volumes by 1.5% on average. Its competing phases and elements may have used any of our builds. Put on one zero, their energies agreed within 0.13 meV per atom in nine of ten, but about one magnetic run in fifty ended in another state."}, "notes": ["A learned potential took the relaxation's first steps, and DFT finished it. No distortion of lower symmetry was looked for, except any that an order of spins or orbitals brings, so the crystal may be unstable against one.", "The values with spin–orbit coupling rest on a further run, with no atom moved. All the others leave it out.", "The hull is built from a list of measured and predicted phases of these elements, in the same method. Most of those were relaxed by a learned potential and then loosely by DFT, which in a few left the potential's cell as it was.", "In our tests the cohesive energies of 22 transition metals missed by 0.4 eV per atom on average, and a compound carries its elements' errors in proportion.", "The states at the Fermi level are averaged over about 0.1 eV.", "The formation energy is relative to hcp Hf, fcc Pt and fcc Au."], "values": {"formation_energy_eV_per_atom": -0.973, "energy_above_hull_meV_per_atom": 6, "cohesive_energy_eV_per_atom": 6.13, "band_gap_eV": 0.0, "states_at_fermi_level_per_eV_per_atom": 0.31, "unenhanced_sommerfeld_coefficient_mJ_per_K2_per_mol_of_atoms": 0.74, "density_g_per_cm3": 17.85, "volume_Å3_per_atom": 17.7, "magnetic_order": "none", "formation_energy_with_spin_orbit_eV_per_atom": -0.973, "band_gap_with_spin_orbit_eV": 0.0, "states_at_fermi_level_with_spin_orbit_per_eV_per_atom": 0.32, "dimensions_of_bonding": 3, "is_polar": true, "nearest_neighbours_Å": {"Hf–Pt": 2.8, "Pt–Au": 2.82}, "neighbours": {"Hf": "5 Pt (4 at 2.80 and 1 at 3.02 Å), 5 Au (1 at 2.85 and 4 at 2.89 Å) and 4 Hf at 3.50 Å", "Pt": "5 Hf (4 at 2.80 and 1 at 3.02 Å) and 5 Au (1 at 2.82 and 4 at 2.91 Å)", "Au": "5 Pt (1 at 2.82 and 4 at 2.91 Å) and 5 Hf (1 at 2.85 and 4 at 2.89 Å)"}, "shortest_distances_of_other_pairs_Å": {"Pt–Pt": 3.5, "Au–Au": 3.5}, "lowest_mixture_of_other_formulas": [{"formula": "Hf2Pt3Au", "space_group": "P4mm", "share_of_atoms": 0.5, "formation_energy_eV_per_atom": -1.068, "structure_is_from": "OQMD"}, {"formula": "Hf2PtAu3", "space_group": "P4mm", "share_of_atoms": 0.5, "formation_energy_eV_per_atom": -0.809, "structure_is_from": "OQMD"}], "energy_above_that_mixture_meV_per_atom": -34}, "structure": {"cell": {"a": 3.496, "c": 8.687}, "sites": [["Hf", "2a", 0, 0, 0], ["Pt", "2a", 0, 0, 0.3478], ["Au", "2a", 0, 0, 0.6722]], "relaxed_in": "r²SCAN", "before_relaxation": {"source": "a calculated one from the Open Quantum Materials Database", "space_group": "I4mm", "cell": {"a": 3.508, "c": 8.736}, "sites": [["Hf", "2a", 0, 0, 0], ["Pt", "2a", 0, 0, 0.3487], ["Au", "2a", 0, 0, 0.6722]]}}, "notes_on_the_results": {"notes": ["The crystal lies 6 meV per atom above another structure of this formula, one from OQMD in space group P4/nmm. That structure has a formation energy of −0.979 eV per atom and 17.7 Å³ per atom, and is listed with 6 atoms in its primitive cell. On its own mesh of k-points, that structure's gap is zero in r²SCAN.", "No lower state came from starting with parallel spins."]}, "run_times": {"relaxation_and_ground_state": ["The learned potential PET-MAD, first guess at the structure, which DFT may not use (3 atoms): 13 s on 4 vCPUs (AMD EPYC).", "r²SCAN single point, 4 runs (3 atoms): from 6 s (576 k-points, light settings) to 9 s (576 k-points, spin-polarised, light settings) on 4 vCPUs (AMD EPYC), summing to 31 s.", "r²SCAN relaxation (3 atoms, 864 k-points, 5 steps): 13 s on 4 vCPUs (AMD EPYC).", "r²SCAN relaxation (3 atoms, 4,000 k-points, 5 steps): 16 s on 16 vCPUs (AMD EPYC).", "r²SCAN single point with band energies (3 atoms, 864 k-points, bands at 348 k-points): 19 s on 4 vCPUs (AMD EPYC).", "r²SCAN single point with density of states (3 atoms, 3,087 k-points): 23 s on 4 vCPUs (AMD EPYC).", "r²SCAN+SOC single point with density of states (3 atoms, 3,087 k-points): 17 s on 16 vCPUs (AMD EPYC).", "Together these used 15 vCPU-minutes."]}}